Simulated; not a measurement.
{"formula": "Cs2Gd6N2Te7", "space_group": "C2/m", "property": "lattice thermal conductivity", "of": {"temperature_K": 600}, "method": {"name": "the phonons' Boltzmann equation with three-phonon, four-phonon and isotope scattering but none by spins, and wave-like tunnelling between branches, on forces from r²SCAN+rVV10", "program": "The DFT code, phono3py 4.13 and FourPhonon 1.3, with our own scripts for the force constants", "known_error": "In our test of r²SCAN near 300 K on 7 crystals with such strongly damped phonons, it was typically a factor of 1.4 from the measured value, and mostly too low. None of those was a metal or a magnet, or held hydrogen."}, "notes": ["The crystal is taken as perfectly ordered, and any mixing of its elements on one kind of site, as in a solid solution, would usually lower the conductivity, and greatly if their masses differ widely.", "The conductivity is a mean over directions, for the perfect lattice as it is at 0 K, whether or not that survives to this temperature.", "The force constants were fitted to the forces in 82 randomly displaced supercells, with Born charges found by perturbation theory with PBEsol, on the crystal as relaxed in that.", "The forces are those of the antiferromagnetic state that was calculated, at 0 K. Heat that the spins carry is left out, and so is their scattering of phonons. That scattering would lower the lattice's part, above all where the spins are disordered. In our test at 300 K, MnF₂, MnO and MnTe, and NiO and Fe₂O₃ with a U, came out at 0.7 to 1.4 times their measured conductivities, but Cr₂O₃ at 3.4 times.", "The strongest bonds set the cubic forces' share, which says little of a loosely held atom.", "The carriers' medians are weighted by the heat that each mode carries, and that of the free path needn't be the product of the other two. These medians follow whichever modes still carry the heat, so more scattering can raise them.", "The carriers' speed along a direction is only its part that way, and the figures that name no direction are of the mean.", "Branches are counted from the lowest at each wavevector.", "The phonons' mesh has 450 wavevectors, and a listed mode's share of the heat is that of all its equivalent wavevectors together. The modes nearest Γ also stand for the longer waves that the mesh misses, so their shares, and those of the lowest frequencies, depend on the mesh. The four-phonon rates are sampled at random, so the lifetime and share of a mode that is scattered mostly that way can be far off.", "Tunnelling between branches is in the conductivity, and is left out of the shares of the heat and of the medians.", "An element's sites are numbered in the order in which the structure lists them.", "The heat capacity and the diffusivity too are the vibrations' alone.", "Wavevectors q are in the reciprocal axes of the conventional cell.", "The values leave out spin–orbit coupling.", "The remaining notes are on the crystal's structure and ground state.", "Without spin–orbit coupling, a narrow gap in r²SCAN+rVV10 of a compound of Sb, Te, Hg or Tl can be too wide as well as too narrow.", "With spin–orbit coupling a gap in r²SCAN+rVV10 is usually too narrow, so it needn't be nearer the real one than the gap without.", "r²SCAN+rVV10 can choose the wrong magnetic order, or give one to a crystal that really has none."], "caution": "Some of these results are doubtful; see the notes after them.", "structure": {"cell": {"a": 23.981, "b": 4.238, "c": 11.444, "beta": 103.71}, "sites": [["Cs", "4i", 0.0663, 0, 0.6974], ["Gd", "4i", 0.1648, 0, 0.391], ["Gd", "4i", 0.2158, 0, 0.13], ["Gd", "4i", 0.4098, 0, 0.8629], ["N", "4i", 0.1377, 0, 0.1956], ["Te", "2a", 0, 0, 0], ["Te", "4i", 0.2405, 0, 0.6623], ["Te", "4i", 0.3367, 0, 0.0584], ["Te", "4i", 0.4254, 0, 0.5952]], "relaxed_in": "r²SCAN+rVV10", "starting_structure": "a calculated one from the Open Quantum Materials Database"}, "values": {"conductivity_W_per_m_K": 0.56, "conductivity_by_axis_W_per_m_K": {"a": 0.33, "b": 0.95, "c": 0.37}, "principal_conductivities_W_per_m_K": [0.31, 0.42, 0.95], "isotopically_pure_conductivity_W_per_m_K": 0.56, "conductivity_in_100_nm_grains_W_per_m_K": 0.5, "conductivity_by_axis_within_one_100_nm_grain_W_per_m_K": {"a": 0.29, "b": 0.87, "c": 0.32}, "frequency_below_which_heat_is_carried_in_100_nm_grains_cm-1": {"50%": 34, "90%": 314}, "percent_of_heat_by_the_lowest_three_branches_in_100_nm_grains": 52, "lattice_thermal_diffusivity_mm2_per_s": 0.46, "isochoric_heat_capacity_MJ_per_m3_K": 1.23, "heat_carriers": {"median_free_path_nm": 8.0, "median_speed_km_per_s": 1.5, "median_lifetime_ps": 5.6, "percent_of_heat_capacity_that_carries_half_the_heat": 1.3}, "heat_carriers_along_the_best_direction": {"median_speed_km_per_s": 1.2, "median_lifetime_ps": 3.2, "percent_of_heat_capacity_that_carries_half_the_heat": 2.2}, "heat_carriers_along_the_worst_direction": {"median_speed_km_per_s": 0.95, "median_lifetime_ps": 10, "percent_of_heat_capacity_that_carries_half_the_heat": 0.26}, "frequency_below_which_heat_is_carried_cm-1": {"50%": 28, "90%": 174}, "percent_of_heat_by_frequency_cm-1": {"0 to 50": 67, "50 to 100": 15, "100 to 150": 7, "150 to 200": 1, "200 to 250": 0, "250 to 300": 0, "300 to 350": 3, "350 to 400": 0, "400 to 450": 0, "450 to 500": 3, "over 500": 4}, "percent_of_heat_by_branch": {"1": 17, "2": 22, "3": 18, "4": 4, "5": 2, "6": 2, "7 to 51": 35}, "modes_that_carry_the_most_heat": [{"branch": 3, "at": "q = (0, 1/15, 0)", "equivalent_wavevectors": 2, "frequency_cm-1": 18, "speed_km_per_s": 3.4, "lifetime_ps": 18, "percent_of_heat": 2.8}, {"branch": 3, "at": "q = (0, 0, 1/5)", "equivalent_wavevectors": 2, "frequency_cm-1": 18, "speed_km_per_s": 3.1, "lifetime_ps": 16, "percent_of_heat": 2.5}, {"branch": 2, "at": "q = (1/3, 1/15, 0)", "equivalent_wavevectors": 4, "frequency_cm-1": 12, "speed_km_per_s": 1.7, "lifetime_ps": 29, "percent_of_heat": 2.0}, {"branch": 3, "at": "q = (0, 1/15, 1/5)", "equivalent_wavevectors": 4, "frequency_cm-1": 24, "speed_km_per_s": 2.8, "lifetime_ps": 9.1, "percent_of_heat": 1.8}, {"branch": 2, "at": "q = (0, 1/15, 0)", "equivalent_wavevectors": 2, "frequency_cm-1": 9, "speed_km_per_s": 1.8, "lifetime_ps": 36, "percent_of_heat": 1.6}, {"branch": 3, "at": "q = (1/3, 1/15, 0)", "equivalent_wavevectors": 4, "frequency_cm-1": 22, "speed_km_per_s": 3.0, "lifetime_ps": 7.5, "percent_of_heat": 1.6}, {"branch": 1, "at": "q = (1/3, 0, 0)", "equivalent_wavevectors": 2, "frequency_cm-1": 8, "speed_km_per_s": 1.6, "lifetime_ps": 51, "percent_of_heat": 1.5}, {"branch": 3, "at": "q = (1/3, 0, 0)", "equivalent_wavevectors": 2, "frequency_cm-1": 14, "speed_km_per_s": 3.0, "lifetime_ps": 14, "percent_of_heat": 1.5}], "heat_capacity_weighted_anharmonic_linewidth_percent_of_frequency": 5.2, "that_linewidth_without_four_phonon_scattering_percent": 3.3, "cubic_forces_at_classical_thermal_displacements_percent_of_harmonic": 25, "four_phonon_percent_of_heat_carrying_phonons_scattering": 23, "tunnelling_percent_of_conductivity": 23}, "ground_state": {"method": "r²SCAN+rVV10", "program": "dft", "energy_above_hull_meV_per_atom": 0, "magnetic_order": "antiferromagnetic", "kind_of_order_is_decided_in_this_method": false}, "notes_on_the_results": {"notes": ["The direction of the lowest principal value lies 28° from a.", "The conductivity would be 31% higher without four-phonon scattering, and 1% lower in the relaxation-time approximation.", "Our own correction for the longest sound waves, which phono3py's mesh samples poorly, gives 9% of the conductivity.", "The grains' walls are taken to scatter every phonon. The conductivity in grains includes 0.13 W/(m K) of tunnelling, which was calculated again with the walls' scattering added to the modes' widths. The values by axis within one grain include tunnelling.", "Tunnelling isn't calculated again for the mean values without four-phonon scattering and with one isotope of each element, but is held at 0.13 W/(m K).", "By the fitted force constants, the lowest optical mode at Γ is 33 cm⁻¹, moving the atoms mostly along b, with 53% of its kinetic energy on Gd (22% on Gd1 and 16% on Gd2) and 41% on Te (14% on Te2 and 14% on Te4); and the lowest mode of the waves that double the cell, at q = (0, 0, 1/2), is 17 cm⁻¹, moving the atoms mostly along b, with 50% of its kinetic energy on Gd (18% on Gd3 and 16% on Gd2) and 42% on Te (13% on Te3 and 11% on Te2). Under 40 cm⁻¹ the fit can be off by tens of cm⁻¹, and can hide a weak instability. A mode can be low because its atoms are heavy, so these shares needn't show which atom is held most loosely.", "At 600 K its phonons are strongly damped. Heat then also shifts their frequencies, which is left out, and can change the value by a third or more.", "A separate calculation of its harmonic spectrum, by frozen waves, found no imaginary mode at its own wavevectors.", "The remaining notes are on the crystal's structure and ground state.", "The magnetic order is undecided, since the lowest states are too close to rank with confidence.", "The gap depends on the order: in r²SCAN+rVV10 and on the same k-points, another state, with a net moment of 14.0 μB per formula unit, has a gap that is 0.11 eV narrower."]}, "run_times": {"this_property": ["Drawing of randomly displaced supercells: 2 s on 4 vCPUs (AMD EPYC).", "r²SCAN+rVV10 single point, 86 runs (spin-polarised): from 40 s (68 atoms, 4 k-points) to 4.0 min (85 atoms, 8 k-points) on 16 vCPUs, summing to 2.2 h.", "PBEsol single point (17 atoms, 20 k-points, spin-polarised): 33 s on 4 vCPUs (AMD EPYC).", "PBEsol single point, 2 runs (17 atoms, spin-polarised): 34 s (96 k-points) and 44 s (120 k-points) on 16 vCPUs (AMD EPYC).", "PBEsol relaxation (17 atoms, 40 k-points, spin-polarised, 5 steps): 36 s on 16 vCPUs (AMD EPYC).", "PBEsol single point with band energies, 2 runs (17 atoms, 96 k-points, spin-polarised): 48 s (bands at 10 k-points) and 87 s (bands at 93 k-points) on 16 vCPUs (AMD EPYC).", "PBEsol DFPT permittivity and Born charges with their ground state (17 atoms, 96 k-points, further k-points of its own for the field's response, spin-polarised): 36 min on 16 vCPUs (Intel Xeon).", "phono3py and FourPhonon, phonon Boltzmann transport with three-phonon scattering and randomly sampled four-phonon processes, after a fit of force constants to given forces (17 atoms, 450 three-phonon q-points): 5.6 min on 16 vCPUs (AMD EPYC).", "Together these used 48 vCPU-hours."]}}